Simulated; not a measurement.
{"formula": "La3Ir2", "space_group": "R-3", "property": "Bader charges", "method": {"name": "r²SCAN, with Bader's analysis of the density", "program": "our DFT code", "known_error": "In our tests on over 100 crystals, our DFT code's and VASP's mean charges of an element differed by 0.01 e in the median, and by about 0.3 e at most, in perchlorates, where our DFT code's match a calculation with all the electrons."}, "notes": ["A Bader charge is not an oxidation state: in a salt it's usually smaller, and in an alloy it also counts how the atoms share the space.", "Our own script averages the atoms' charges, and gives any maximum of the density on a bond between two like atoms of a non-metal or metalloid to those atoms.", "Electrons between the atoms, as in an electride, count as an atom's unless the density has a maximum there.", "The values leave out spin–orbit coupling."], "structure": {"cell": {"a": 8.914, "c": 17.447}, "sites": [["La", "3a", 0, 0, 0], ["La", "6c", 0, 0, 0.1977], ["La", "18f", 0.0127, 0.2661, 0.5931], ["Ir", "18f", 0.0168, 0.6162, 0.5717]], "relaxed_in": "r²SCAN", "starting_structure": "a calculated one from the Materials Project"}, "values": {"mean_charges_e": {"La": 1.24, "Ir": -1.85}, "mean_basin_volumes_Å3": {"La": 24.2, "Ir": 30.4}}, "ground_state": {"method": "r²SCAN", "program": "our DFT code", "energy_above_hull_meV_per_atom": 10, "magnetic_order": "none"}, "run_times": {"this_property": ["Our DFT code, r²SCAN single point with Bader charges (15 atoms, 324 k-points, spin-polarised): 77 s on 16 vCPUs (AMD EPYC)."]}}